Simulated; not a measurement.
{"formula": "AgCuInGaTe4", "space_group": "I-4", "property": "point defect", "of": {"defect": "Sr on Ag's site"}, "method": {"name": "HSE06 supercell at one k-point, with the atoms held where r²SCAN+rVV10 left them after a search in PBEsol, and corrected for its size", "program": "VASP 6.6.1, with our DFT code for the band gap and the permittivities, and pydefect 0.10.1 for the correction", "known_error": "Twenty donors' levels were 0.13 eV from measured ones on average, but the eight deeper than 0.1 eV were 0.3 off and the worst 1.2."}, "notes": ["Charges from +1 to −1 were calculated, in a supercell of 48 atoms whose images lie 11.6 Å apart. There, at one mean-value k-point, away from Γ, VASP relaxed ten defect structures with PBEsol, and then, with r²SCAN+rVV10, the best at each charge that the defect held. A relaxation stops, often at its first step in the second functional, once it is predicted to gain under 4 meV more in the first or 8 meV in the second, and that gain is counted. One that runs out of steps may have up to 50 meV left. The size correction (after Kumagai and Oba) uses a static permittivity of 12.8 to 13.4 by axis.", "Only the nearest neighbours are listed, so longer bonds may be left out.", "A shallow level's depth isn't the hybrid's own, since the model takes its mass and permittivity from the study in r²SCAN.", "The remaining notes are on the crystal's structure and ground state.", "r²SCAN+rVV10 puts Cu's and Ag's filled d levels too high, so such a compound's gap is typically 0.6 to 1.1 eV too narrow, and can close.", "With spin–orbit coupling a gap in r²SCAN+rVV10 is usually too narrow, so it needn't be nearer the real one than the gap without."], "structure": {"cell": {"a": 6.256, "c": 12.25}, "sites": [["Ag", "2a", 0, 0, 0], ["Cu", "2c", 0, 0.5, 0.25], ["In", "2d", 0, 0.5, 0.75], ["Ga", "2b", 0, 0, 0.5], ["Te", "8g", 0.2241, 0.2581, 0.3744]], "relaxed_in": "r²SCAN+rVV10", "starting_structure": "a calculated one from the Materials Project"}, "values": {"host_band_gap_eV": 1.1, "stable_charges": [1, 0], "transition_levels": [{"charges": "+1/0", "above_valence_band_eV": 1.1, "below_conduction_band_eV": 0.0, "kind": "shallow donor"}]}, "ground_state": {"method": "r²SCAN+rVV10", "program": "our DFT code", "energy_above_hull_meV_per_atom": 5, "magnetic_order": "none"}, "notes_on_the_results": {"notes": ["VASP then ran HSE06 on four of the defect's structures and on the perfect cell, with the atoms held. Those are the states that were stable in r²SCAN or might become so, and the hybrid hasn't tested any other charge. The valence-band top is the perfect cell's highest level, moved by r²SCAN's step from its k-point to the true top, and the gap of 1.1 eV is HSE06's by our DFT code. These values leave out spin–orbit coupling, which narrows the ground state's gap by 0.18 eV.", "As the Fermi level rises through the gap, the defect's charge goes from +1 to 0. (+1/0) is shallow: no deeper state of its electron was found, and a hydrogen-like model with a calculated band mass of 0.094 free-electron masses binds it by under 0.01 eV. No negative state was found to be stable in the gap (though the crossing (+1/−1) lies only 0.23 eV inside the conduction band).", "Counting from the valence-band top, the study from r²SCAN+rVV10's energies, in the same gap, has (+1/0) shallow, under 0.01 eV from the conduction-band bottom by a hydrogen-like model.", "At a charge of +1, it has 4 Te at 3.10 Å, where Ag had 4 Te at 2.76 Å."]}, "run_times": {"this_property": ["Our DFT code, r²SCAN single point, 2 runs (8 atoms): 13 s (36 k-points) and 27 s (144 k-points) on 4 vCPUs (Intel Xeon Platinum 8488C).", "Our DFT code, r²SCAN single point with band energies, 3 runs (8 atoms): from 14 s (5×5×5 k-mesh, bands at 3 k-points) to 46 s (75 k-points, bands at 4 k-points) on 4 vCPUs, summing to 1.7 min.", "Our DFT code, HSE06 single point with band energies (8 atoms, 75 k-points, bands at 1 k-point): 69 s on 16 vCPUs (Intel Xeon).", "Our DFT code, r²SCAN DFPT Γ-point phonons, permittivity and Born charges with their ground state (8 atoms, 144 k-points, further k-points of its own for the field's response): 2.8 min on 16 vCPUs (Intel Xeon).", "pydefect, finite-size charge corrections, 12 runs: 2 to 3 s each on 4 vCPUs, summing to 32 s.", "Its runs, timed or not, include those on the perfect crystal, and the semilocal search for the defect's structures."]}}